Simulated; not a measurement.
{"formula": "BaLaAuTeSe2", "space_group": "Cmcm", "property": "infrared spectrum", "method": {"name": "r²SCAN+rVV10, from the harmonic vibrations at Γ and the Born charges, with the response to a field in r²SCAN", "program": "dft", "known_error": "In our tests of r²SCAN on 200 measured infrared and Raman lines of 41 crystals, half of the frequencies were within 1.6% and nine in ten within 7%, soft ones worst, but no intensity was compared with a measurement."}, "notes": ["By symmetry, the optical modes are 5Ag + 4B1g + B2g + 5B3g, seen in Raman spectra alone; 6B1u + 6B2u + 4B3u, seen in infrared spectra alone; and 2Au, seen in neither.", "Only a few kinds of bond are examined in naming a mode's motion, so it may also stretch others.", "The lines are at their harmonic, transverse frequencies. Stability away from Γ wasn't calculated. Intensities are areas, averaged over directions and for a mole of the formula as it's written. A relative one has the largest as 100, and is null where symmetry forbids the line. Brackets give the direction of the field that is absorbed. Only the main shares of the kinetic energy are given.", "The values leave out spin–orbit coupling.", "The remaining notes are on the crystal's structure and ground state.", "The gap in r²SCAN+rVV10 is typically 20 to 30% too narrow, by our tests."], "caution": "Some of these results are doubtful; see the notes after them.", "values": {"infrared_active_lines": 16, "strongest_line_cm-1": 124, "its_intensity_km_per_mol": 316, "total_intensity_km_per_mol": 1141, "highest_polar_longitudinal_frequency_cm-1": 181, "lines": [{"frequency_cm-1": 23, "symmetry": "B1u (∥ c)", "relative_intensity": 3, "raman_active": false, "kinetic_energy": "La 32%, Ba 30%, Te 21%"}, {"frequency_cm-1": 25, "symmetry": "B1g", "relative_intensity": null, "raman_active": true, "kinetic_energy": "Au 79%, Te 15%"}, {"frequency_cm-1": 28, "symmetry": "B3u (∥ a)", "relative_intensity": 0, "raman_active": false, "kinetic_energy": "Au 59%, La 20%, Se 18%"}, {"frequency_cm-1": 39, "symmetry": "B3g", "relative_intensity": null, "raman_active": true, "kinetic_energy": "Au 77%, Se 17%"}, {"frequency_cm-1": 40, "symmetry": "Ag", "relative_intensity": null, "raman_active": true, "kinetic_energy": "Au 67%"}, {"frequency_cm-1": 43, "symmetry": "B1u (∥ c)", "relative_intensity": 2, "raman_active": false, "kinetic_energy": "Au 58%"}, {"frequency_cm-1": 50, "symmetry": "Au", "relative_intensity": null, "raman_active": false, "kinetic_energy": "La 63%, Se 37%"}, {"frequency_cm-1": 55, "symmetry": "B3g", "relative_intensity": null, "raman_active": true, "kinetic_energy": "Ba 77%"}, {"frequency_cm-1": 60, "symmetry": "B2u (∥ b)", "relative_intensity": 0, "raman_active": false, "kinetic_energy": "Au 55%, La 18%, Se 18%"}, {"frequency_cm-1": 66, "symmetry": "B1g", "relative_intensity": null, "raman_active": true, "kinetic_energy": "Ba 71%"}, {"frequency_cm-1": 80, "symmetry": "B3u (∥ a)", "relative_intensity": 0, "raman_active": false, "kinetic_energy": "Ba 62%, La 30%"}, {"frequency_cm-1": 80, "symmetry": "Ag", "relative_intensity": null, "raman_active": true, "kinetic_energy": "Ba 74%, Au 16%"}, {"frequency_cm-1": 91, "symmetry": "B1u (∥ c)", "relative_intensity": 6, "raman_active": false, "kinetic_energy": "Ba 44%, Se 30%, La 25%"}, {"frequency_cm-1": 95, "symmetry": "B2u (∥ b)", "relative_intensity": 40, "raman_active": false, "kinetic_energy": "Ba 66%, Se 19%"}, {"frequency_cm-1": 106, "symmetry": "B2u (∥ b)", "relative_intensity": 0, "raman_active": false, "kinetic_energy": "La 42%, Te 33%"}, {"frequency_cm-1": 113, "symmetry": "B1g", "relative_intensity": null, "raman_active": true, "kinetic_energy": "Te 70%, Ba 18%", "motion": "stretches Au–Te"}, {"frequency_cm-1": 115, "symmetry": "B3u (∥ a)", "relative_intensity": 49, "raman_active": false, "kinetic_energy": "Te 73%", "motion": "stretches Au–Te"}, {"frequency_cm-1": 116, "symmetry": "B3g", "relative_intensity": null, "raman_active": true, "kinetic_energy": "Te 86%"}, {"frequency_cm-1": 118, "symmetry": "B2g", "relative_intensity": null, "raman_active": true, "kinetic_energy": "Se 100%"}, {"frequency_cm-1": 120, "symmetry": "Au", "relative_intensity": null, "raman_active": false, "kinetic_energy": "Se 63%, La 37%"}, {"frequency_cm-1": 122, "symmetry": "Ag", "relative_intensity": null, "raman_active": true, "kinetic_energy": "Te 66%", "motion": "stretches Au–Te"}, {"frequency_cm-1": 124, "symmetry": "B1u (∥ c)", "relative_intensity": 100, "raman_active": false, "kinetic_energy": "Se 59%, La 32%"}, {"frequency_cm-1": 124, "symmetry": "B1g", "relative_intensity": null, "raman_active": true, "kinetic_energy": "Se 82%"}, {"frequency_cm-1": 126, "symmetry": "B3u (∥ a)", "relative_intensity": 92, "raman_active": false, "kinetic_energy": "Se 60%, La 28%"}, {"frequency_cm-1": 141, "symmetry": "B3g", "relative_intensity": null, "raman_active": true, "kinetic_energy": "Se 74%"}, {"frequency_cm-1": 141, "symmetry": "B1u (∥ c)", "relative_intensity": 20, "raman_active": false, "kinetic_energy": "Te 47%, La 44%"}, {"frequency_cm-1": 141, "symmetry": "B2u (∥ b)", "relative_intensity": 21, "raman_active": false, "kinetic_energy": "Te 45%, La 30%, Se 20%"}, {"frequency_cm-1": 145, "symmetry": "Ag", "relative_intensity": null, "raman_active": true, "kinetic_energy": "Se 93%"}, {"frequency_cm-1": 151, "symmetry": "B3g", "relative_intensity": null, "raman_active": true, "kinetic_energy": "Se 86%", "motion": "stretches Au–Se"}, {"frequency_cm-1": 155, "symmetry": "Ag", "relative_intensity": null, "raman_active": true, "kinetic_energy": "Se 82%", "motion": "stretches Au–Se"}, {"frequency_cm-1": 155, "symmetry": "B1u (∥ c)", "relative_intensity": 0, "raman_active": false, "kinetic_energy": "Se 58%, La 35%"}, {"frequency_cm-1": 159, "symmetry": "B2u (∥ b)", "relative_intensity": 21, "raman_active": false, "kinetic_energy": "Se 61%, La 30%", "motion": "stretches Au–Se"}, {"frequency_cm-1": 167, "symmetry": "B2u (∥ b)", "relative_intensity": 7, "raman_active": false, "kinetic_energy": "Se 47%, La 47%"}]}, "structure": {"cell": {"a": 4.371, "b": 14.642, "c": 11.563}, "sites": [["Ba", "4c", 0, 0.2272, 0.25], ["La", "4a", 0, 0, 0], ["Au", "4c", 0, 0.5272, 0.25], ["Te", "4c", 0, 0.9084, 0.25], ["Se", "8f", 0, 0.3656, 0.5664]], "relaxed_in": "r²SCAN+rVV10", "starting_structure": "a calculated one from the Open Quantum Materials Database"}, "ground_state": {"method": "r²SCAN+rVV10", "program": "dft", "energy_above_hull_meV_per_atom": 62, "magnetic_order": "none"}, "notes_on_the_results": {"notes": ["The second strongest line, at 126 cm⁻¹, is 92% as strong as the strongest, so a small error could make them change places.", "The Born charges, as means over directions and each element's atoms, are 2.96 for Ba, 3.76 for La, 0.67 for Au, −2.40 for Te and −2.50 for Se. A line's dipole needn't follow from the mean Born charges, since their principal values run from 2.30 to 3.67 for Ba, from 2.03 to 4.86 for La and from −2.91 to −1.94 for Se."]}, "run_times": {"this_property": ["r²SCAN+rVV10 finite-difference Γ-point phonons with their ground state (12 atoms, 80 k-points): 2.3 min on 16 vCPUs (AMD EPYC).", "r²SCAN DFPT permittivity and Born charges with their ground state (12 atoms, 80 k-points, further k-points of its own for the field's response): 63 s on 16 vCPUs (AMD EPYC).", "Together these used 54 vCPU-minutes."]}}